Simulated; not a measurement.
{"formula": "YNiAl2", "space_group": "Cmcm", "property": "relaxed structure and ground state", "method": {"name": "vdW-DF3-opt2", "program": "VASP 6.6.1", "in_general": "The crystal is relaxed with density functional theory in VASP, a plane-wave PAW code, using vdW-DF3-opt2, a nonlocal van der Waals functional, with spin. DFT starts from a learned potential's guess (PET-MAD or PET-OMat) where that lies near the starting structure, and from the starting structure too where the guess goes far. A few collinear magnetic orders are tried wherever a moment survives, and the relaxation keeps the starting symmetry unless such an order lowers it. All this is at 0 K, for perfectly ordered crystals, without zero-point energy, spin–orbit coupling or a Hubbard U. VASP gives the energies, forces and stresses, and our own optimiser moves the atoms and the cell, with the stress corrected for the finite cutoff."}, "values": {"volume_Å3_per_atom": 17.6, "density_g_per_cm3": 4.75, "formation_energy_eV_per_atom": -0.677, "band_gap_eV": 0.0, "magnetic_order": "none"}, "structure": {"cell": {"a": 4.029, "b": 10.219, "c": 6.839}, "sites": [["Y", "4c", 0, 0.0601, 0.25], ["Ni", "4c", 0, 0.784, 0.25], ["Al", "8f", 0, 0.3424, 0.0543]], "relaxed_in": "vdW-DF3-opt2", "starting_structure": "a calculated one from the Materials Project", "before_relaxation": {"space_group": "Cmcm", "cell": {"a": 4.018, "b": 10.292, "c": 6.85}, "sites": [["Y", "4c", 0, 0.0592, 0.25], ["Ni", "4c", 0, 0.7838, 0.25], ["Al", "8f", 0, 0.3381, 0.0557]]}}, "notes_on_the_results": {"notes": ["Relaxed YNiAl₂: space group Cmcm, 8 atoms in the primitive cell, 17.60 Å³ per atom, 4.75 g/cm³", "Neighbours: Y has 3 Ni (1 at 2.82 and 2 at 3.05 Å), 10 Al (4 at 3.06, 2 at 3.18 and 4 at 3.29 Å) and 2 Y at 3.63 Å. Ni has 6 Al (2 at 2.45 and 4 at 2.49 Å) and 3 Y (1 at 2.82 and 2 at 3.05 Å). Al has 3 Ni (1 at 2.45 and 2 at 2.49 Å), 3 Al (1 at 2.68 and 2 at 2.86 Å) and 5 Y (2 at 3.06, 1 at 3.18 and 2 at 3.29 Å).", "Formation energy: −0.677 eV per atom, from hcp Y (space group P6_3/mmc), ferromagnetic fcc Ni (space group Fm-3m) and fcc Al (space group Fm-3m).", "Magnetism: no moments. No lower state came from starting with parallel or opposed spins.", "Band gap (vdW-DF3-opt2): none, so it is a metal. The density of states at the Fermi level, averaged over about 0.1 eV, is 0.43 per eV per atom."]}, "run_times": {"this_calculation": ["VASP, vdW-DF3-opt2 single point, 8 runs (8 atoms): from 46 s (162 k-points, light settings) to 1.8 min (162 k-points, spin-polarised, light settings) on 16 vCPUs, summing to 11 min.", "VASP, vdW-DF3-opt2 single point, 4 runs (16 atoms, 96 k-points, spin-polarised, light settings): 2.7 to 4.5 min each on 32 vCPUs, summing to 14 min.", "The learned potential PET-OMat, finite-difference Hessian to precondition DFT's relaxation, 2 runs (8 atoms): 9 to 10 s each on 4 vCPUs (AMD EPYC).", "VASP, vdW-DF3-opt2 relaxation, 2 runs (8 atoms): 4.5 min (144 k-points, 5 steps) and 13 min (320 k-points, 8 steps) on 16 vCPUs (AMD EPYC).", "VASP, vdW-DF3-opt2 single point with band energies (8 atoms, 320 k-points, bands at 160 k-points): 2.6 min on 16 vCPUs (AMD EPYC).", "Together these used 16 vCPU-hours."]}}